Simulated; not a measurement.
{"formula": "Ti7WN8", "space_group": "Fm-3m", "property": "optical response and colour of a metal", "method": {"name": "r²SCAN", "program": "dft", "known_error": "In our tests on 21 metals, its reflectance near 633 nm missed the measured one by 4 percentage points in the median, but by 19 to 28 in copper, TiN and AuAl₂, and in an earlier test by 38 in VN."}, "notes": ["The spectrum is that of independent particles, without local fields or spin–orbit coupling. The free electrons' damping isn't calculated, but taken as 0.1 eV. The transitions between bands are smeared by 0.1 eV, and their lifetimes, which would smooth peaks and dips, are left out.", "A reflectance is a flat surface's at normal incidence, and the colour is that of its mirror reflection in daylight. They and ε are means over polarisations. The film is free-standing and has that mean ε, and the sunlight is AM1.5G. The sphere is far smaller than the wavelength, and a value for a range is a mean over photon energy. The dip is the lowest clear local minimum from 390 to 750 nm, and its place is only rough.", "The lowest plasmon is taken as the first energy at which ε₁ rises through zero with an ε₂ under 2, or under 5 if that zero is sharp. The strongest peak of energy loss can lie far higher."], "structure": {"cell": {"a": 8.484}, "sites": [["Ti", "4a", 0, 0, 0], ["Ti", "24d", 0, 0.25, 0.25], ["W", "4b", 0.5, 0.5, 0.5], ["N", "8c", 0.25, 0.25, 0.25], ["N", "24e", 0.247, 0, 0]], "relaxed_in": "r²SCAN", "starting_structure": "an ordered model of a disordered alloy, made by putting other elements into a structure from the Materials Project or the Crystallography Open Database and relaxing it with the learned potential PET-OMat"}, "values": {"unscreened_plasma_energy_of_free_electrons_eV": 6.29, "lowest_plasmon_eV": 2.99, "interband_onset_eV": null, "width_of_clear_window_above_plasmon_eV": 0.0, "reflectance_percent": {"450 nm": 52, "550 nm": 80, "633 nm": 88, "650 nm": 89}, "permittivity_at_633_nm": {"ε1": -14, "ε2": 3.7}, "dip_in_reflectance": {"wavelength_nm": 400, "reflectance_percent": 16}, "interband_ε2": {"0.5 eV": 139, "0.75 eV": 39, "1 eV": 17, "1.25 eV": 11, "1.5 eV": 7.3, "2 eV": 3.0, "3 eV": 2.2, "5 eV": 5.3}, "plasmonic_quality_−ε1/ε2_at_633_nm": 3.7, "colour_CIELAB": {"L*": 92, "a*": -3, "b*": 24, "C*": 24}, "sunlight_absorbed_by_an_opaque_piece_percent": 20, "daylight_through_a_10_nm_film_percent": 59, "absorption_of_a_small_sphere_in_water_um2_per_um3": {"400 to 700 nm": 47, "700 to 1350 nm": 1.5}, "mean_interband_ε2_from_800_to_2500_nm": 31}, "ground_state": {"method": "r²SCAN", "program": "dft", "energy_above_hull_meV_per_atom": 53, "magnetic_order": "none"}, "notes_on_the_results": {"notes": ["With the transitions between bands, the lowest plasmon lies at 2.99 eV, where the mean ε₁ rises through zero and ε₂, with the free electrons' part, is 2.3. With such a loss a zero counts only if its width is under a fifth of its energy, and this one's width is 0.42 eV.", "Up to 8 eV, the mean ε₂ of the transitions between bands has a local peak of 10 at 7.0 eV. It is already over 1 at 0.3 eV, the lowest energy that is looked at, so no onset is given. It is over 1 at the plasmon, so no clear window, in which it would stay under 1, opens there.", "Between 0.5 and 5 eV, a small sphere of it in water absorbs with its most prominent peak at 2.68 eV, where its cross-section for each volume is 113 μm² per μm³ and ε is −3.2 + 2.5i. The sphere's plasmon needs ε₁ near −3.5 and a small ε₂."]}, "run_times": {"this_property": ["r²SCAN single point with independent-particle optics (16 atoms, 432 k-points, 93 empty bands): 16 min on 4 vCPUs (AMD EPYC)."]}}